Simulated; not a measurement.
{"film": "Mo", "face": "Mo(110)", "precursor": "Mo(PhEt)2", "co_reactants": ["chd"], "abbreviations": {"PhEt": "ethylbenzene, C8H10", "chd": "1,3-cyclohexadiene, C6H8"}, "about": "A calculated cycle of thermal atomic layer deposition (ALD), in growth on one face of the film itself, so it says nothing of nucleation on another material. Its values are calculated, and use a measurement only where they say so. The precursor and the process may never have been tried, and volatility wasn't calculated. * marks an adsorbed species, (g) a gas and (s) a solid. Formulas show which atoms are joined, and no multiple bonds.", "caveat": "In rev-vdW-DF2's tests of this slab with Cl, CO and an adatom, a finer k-mesh than the energies' moved an energy of adsorption by up to 0.03 eV (1.5%), a wider cell (where the site was the same) by 0.02 eV (0.8%), and more held layers by 0.02 eV (0.9%), where the percentages are of those energies' mean size. ", "series": ["Thermal ALD on Mo(110) with chd, in which the metal's precursor changes", "Thermal ALD on Mo(110) from Mo(PhEt)2, in which the co-reactant changes", "Thermal ALD from Mo(PhEt)2 and chd, in which the film or its face changes"], "conditions": "Mo(PhEt)2 at 10 Pa for 2 s, then chd at 100 Pa for 10 s, each followed by 5 s in vacuum.", "method": {"slab": "The slab was cut from the crystal at rev-vdW-DF2's lattice (a = 3.149 Å), and is 6.7 Å thick, with its lowest 50% of atoms held.", "dft": "Plane-wave PAW DFT in our DFT code. Each adsorbed fragment and each step was calculated alone on a slab about 11 to 14 Å wide. Learned potentials proposed poses and paths, and rev-vdW-DF2 gave the structures and the adsorbates' harmonic vibrations. r²SCAN+rVV10, optB88-vdW and RPBE are single points on those. optB88-vdW is close kin to rev-vdW-DF2, so their agreement shows little. RPBE has no dispersion, and can leave a molecule unbound on those structures, which acts as a false barrier to its landing, so its kinetics means little for bulky precursors.", "network": "The steps were listed by rule: the loss of each ligand, the scissions of small fragments, chosen transfers of H and of ligands, and the ways to volatile products. A step outside that list may be faster. A metal complex or silane that any of our cycles doses is taken only in the pose in which it lands, even where a step makes it on the face. Some have a form that is lower by 0.2 to about 2 eV, so such a step can be far too slow. A larger ligand breaks down only by the one or two routes that a rough search with the learned potential PET-MAD found easiest, and takes H in one order. That choice matters: for one Ru precursor, adding other cycles' carbon fragments cut the growth 7 to 600 times, and the precursor's own deposition thousands of times.", "rates": "Harmonic transition-state theory, on the adsorbates' own modes less a saddle's lowest, with those under 50 cm⁻¹ raised to that, and ideal gases with their full entropy. There's no tunnelling, and equivalent paths count once. Diffusion and a molecule's landing in its adsorbed state are assumed to have no barrier. An atom joins or leaves a solid, with no barrier, as a bare adatom. On a flat face a lone one usually lies well above the solid, so the last ligand may leave more easily at a real step or island. A metal atom can also do so with one of the face's O, as at a kink, and in a further run with one halogen. Either can give etching, which may or may not be real. Where DFT's layers of a compound film's own elements, or of Al or Zn, gather into islands, atoms also pass straight between those and the solids, which can speed etching as well as growth, though a step's values are a lone adatom's. Other atoms first have to leave theirs.", "simulation": "Our own mean-field rate equations, with 15 sites a nm² and nothing fitted to measurements, ran from the clean face for up to 100 cycles. Residues can go on building up for thousands, so even a growth that isn't marked as still changing may later fall, or stop. By-products never return, one with a metal, Si or B but no C or H leaves no faster than its vapour pressure in that functional allows (where it isn't also a reactant, and the calculated solids and 100 Pa of O2 can make it up; RPBE's is often many powers of ten above the others', and can give false etching), and the face keeps its structure. In a cycle, residues stay on top and block the face, and a solid that their chemical potentials favour is only noted. The precursor was also run by itself, on the steps that all its cycles on this face share, and once more with its metal's carbides, nitrides, oxides and phosphides free to grow and one atomic layer of the film within reach. Any carbon of its own can also become graphite, with no barrier, in a third such run, and in no other. In those three its own O, and its N except on a nitride, are crowded as its other fragments are. No other solid has a surface of its own, so the model can miss the growth of an oxide that ends a real window. The cycles ended sooner only where they repeated exactly, or were very slow to integrate. Any others are marked as still changing if their deposit varied by over 5% plus 0.005 atoms a nm² in the last 30, unless they swing. A swing's mean can depend on the time steps. Bare foreign adatoms that are under 1e-20 a site name no solid, unless the face also holds islands of them, or bare carbon chains.", "crowding": "A fragment's binding weakens as in DFT's layers of it, or of one with the same two or more atoms other than H, and steeply beyond the densest, which a small cell can make too sharp for a large ligand. Any other, and NH3, is raised by the layer's spreading pressure times its van der Waals footprint, and if it's volatile by at most its binding. Any attraction in DFT's layers is left out, unless single atoms gather into islands. A gas with a calculated vapour pressure counts as volatile above 1e-4 Pa, a sharp switch that can itself start or stop the growth. Only this cycle's own layers lend their curves, so another cycle on this face may crowd the same fragment differently. A molecule that may lie on top of the layer takes almost no room, so one that evaporates slowly can pile up past a layer. A metal complex's saddle is raised as its reactants are, and any other by the mean of its two sides. There are no hydrogen bonds between unlike species, so NH3 and H2O are hindered too much. In 5678 of our rev-vdW-DF2 calculations of a fragment or a saddle in a layer of another, made after this rule was chosen, the mean rise was 0.52 eV, and 0.80 eV by this rule, whose mean error was 0.50 eV (77% of the rises' mean size). 40% of those layers were of O, CO, Cl or F, and 75% on pure metals. A full layer can jam, since a step's products need their whole size in it, which can give a false lack of growth. Growth can be very sensitive to those sizes: making one residue 7% smaller cut one cycle's a hundredfold, and giving fragments that differ only in H their own sizes, in place of one, moved some onsets by over 200 K, in several functionals alike. The model also assumes that H crowds only H, that bare metal atoms crowd only each other, that a co-reactant's own O, N, halogen, Si, B, Al or Zn species crowd only each other (but for O beside a halide or oxide precursor), and that all the rest crowd each other. In DFT's layers those groups do crowd each other. The assumption stands in for a real layer's defects and for reactions on top of it, so the groups' amounts can add up to more than a real face holds. One further run has a single group. Where a layer was calculated in two cells, and its lone fragment binds more strongly in the wider one than in the narrower, that gain is left out, as is any smaller repulsion."}, "checks_against_measurements": ["This model missed our pass mark against published processes (70% of each outcome right, and temperatures within 50 K, better than guessing their median and 75% in order). So did an earlier version, whose cases guided its changes. It ran at its own doses, on flat faces, and is fitted to no case, but wasn't built blind to any. Growth counted, self-limited or not, at any temperature that the paper tried, unless one foreign solid stayed favoured. The figures are rev-vdW-DF2's. Its new cases are too few for a pass. Of 6 processes that grew the metal, it grew it in 3, but all of those are just old cases with one more dose. In 6 that grew an oxide or a nitride, it grew no metal, but nothing else either. For 7 precursors, its temperatures of decomposition were a mean 219 K from the published ones (42% of the absolute temperature; +162 K with its sign), or 120 K (23%; +40 K) if their carbon can become graphite, against 85 K for guessing their median. Many of the published ones are only upper bounds, and one is disputed. On the old cases, which are no test of the changes, it grew the metal in 19 of the 24 that did (RPBE in 4, and rev-vdW-DF2 in 2 if every adsorbate crowds every other), and wrongly in 3 of the 11 that didn't. It was off by 78 K (16%; +58 K) in 18 lowest reported temperatures of growth, against 47 K for guessing, and by 267 K (50%; +255 K) in 8 of decomposition, or 126 K (24%; +37 K) with graphite, against 86 K. Temperatures outside 50 to 650 °C count as those ends, and without graphite 9 of the 15 precursors didn't decompose below 650 °C. Most of the processes that grew the metal burn the ligands of Ru, Rh or Ir, and none confirms the model's growth from a chloride, or of a silicide or an aluminide.", "Against the tabulated enthalpies of 26 whole reactions of 12 precursors (halides, carbonyls and RuO₄), for each molecule of precursor, the mean absolute error was 1.57 eV (47% of the mean size) in rev-vdW-DF2, 1.59 (47%) in r²SCAN+rVV10, 1.94 (57%) in optB88-vdW and 1.76 (52%) in RPBE. Every one was too far uphill in every method, so the methods' spread doesn't show this error. VASP repeated three of them in all but RPBE, and was a further 0.05 to 0.36 eV uphill (2% to 13% of the error). In rev-vdW-DF2, 93 differences between them of over 0.3 eV (5.1 on average) were 15% off, and 95% had the right sign. So rev-vdW-DF2 missed our pass mark (0.5 eV and 15%). For 3 that burn two precursors' ligands, the mean absolute error was 5.53 eV (8.9% of the mean size) in rev-vdW-DF2, 4.46 (7.1%) in r²SCAN+rVV10, 5.67 (9.1%) in optB88-vdW and 4.88 (7.8%) in RPBE. So rev-vdW-DF2 missed our pass mark (the same).", "Against 15 barriers of small molecules on Ru, Rh, Ir and NiAl, derived from measurements (three are those of functionals that match molecular beams, one of them RPBE), the mean absolute error was 0.41 eV (46% of the mean size) in rev-vdW-DF2, 0.50 (55%) in r²SCAN+rVV10, 0.35 (39%) in optB88-vdW and 0.16 (18%) in RPBE. On average rev-vdW-DF2 put the 7 from the gas 0.56 eV (77%) too low, the 5 splittings on the surface 0.29 eV (31%) too low and the 3 recombinations 0.28 eV (22%) too high. In rev-vdW-DF2, 29 differences between them of over 0.2 eV (0.87 on average) were 58% off, and 86% had the right sign. So rev-vdW-DF2 missed our pass mark (0.2 eV and 25%, with differences under 50% off and 85% right in sign). RPBE met it. Trends between faces are barely tested. No measured case had a halogen, a precursor or a large ligand, or was on Mo or a silicide.", "Against 9 binding energies of H, O and small molecules on Ru, Rh and Ir, derived from measurements, the mean absolute error was 0.33 eV (29% of the mean size) in rev-vdW-DF2, 0.49 (43%) in r²SCAN+rVV10, 0.33 (29%) in optB88-vdW and 0.29 (25%) in RPBE. In rev-vdW-DF2, all of them were too strong. RPBE's error is mostly that of NH₃ and two alkanes, which it binds too weakly or not at all. In rev-vdW-DF2, 7 differences between them of over 0.2 eV (0.61 on average) were 25% off, and 100% had the right sign. So rev-vdW-DF2 missed our pass mark (0.2 eV and 25%, with differences under 50% off and 85% right in sign). Trends between faces are barely tested. No measured case had a halogen, a precursor or a large ligand, or was on Mo or a compound."], "this_network": {"fragments": 76, "steps": {"with a saddle": 86, "with no saddle on their lowest proposed path": 1, "with an estimated top": 3}, "layers": 7}, "how_steps_are_given": "Each functional's list is the reaction energy and the barrier (electronic, in eV), and log10 of the rate constant per second at 200, 300 and 400 °C. All are for the bare face, and count from reactants that lie apart, so crowding changes them. A rate is the constant times each reactant's coverage, and a landing's is for one site at its dose's pressure. The bonds and the prefactor are rev-vdW-DF2's, and the prefactor goes with the electronic barrier at 300 °C. The lists of fastest steps rank only scissions, chosen transfers and desorption, and not additions or most other reverse steps, which may be faster.", "cycle": {"simulation": "rev-vdW-DF2's at 400 °C", "outcome": "no growth of Mo, with solid C favoured", "route": "A closed route for one unit of film, which doesn't run at any useful rate. It's pieced together from the commonest steps in any of that simulation's cycles, with a preference for taking up a co-reactant and for ordinary by-products.", "net": {"reaction": "Mo(PhEt)2(g) + 2 chd(g) → Mo(s) + 2 cyclo[C(CHCH2)CHCHCHCHCH](g) + 2 cyclo[CH2CH2CH2CH2CHCH](g)", "electronic energy, and free energy at 200, 300 and 400 °C with each gas at 1 bar, in eV": {"rev-vdW-DF2": [-1.18, -2.1, -2.29, -2.48], "r²SCAN+rVV10": [-1.2, -2.11, -2.31, -2.49], "optB88-vdW": [-1.28, -2.19, -2.38, -2.57], "RPBE": [-1.65, -2.56, -2.75, -2.94]}, "agreement": "The functionals agree on the sign at 300 °C, where they differ by up to 0.46 eV, or 19% of its mean size.", "by_other_methods": {"about": "Enthalpy at 298 K, partly from measurement. The gases and the solid's free atoms are in each method, in Gaussians, with rev-vdW-DF2's vibrations. The atoms condense by their elements' measured enthalpies of sublimation (CRC Handbook, 2000), and a compound forms from its elements in rev-vdW-DF2. It has no spin–orbit coupling, whose lowering of a heavy atom would put deposition further downhill. No rate or simulation uses it. Against the tabulated enthalpies of 12 reductions of gaseous halides and oxides by H₂, the mean absolute error was 0.46 eV (20% of the mean size) in ωB97M-V, 0.55 (23%) in ωB97M(2) and 0.35 (15%) in CCSD(T). So ωB97M-V missed our pass mark (0.5 eV and 15%). On the 26 reactions by which the slabs' methods were checked, the mean absolute error was 0.72 eV (21% of the mean size) in ωB97M-V, 0.85 (25%) in ωB97M(2) and 0.32 (9.4%) in CCSD(T). On the 3 that burn ligands, the mean absolute error was 1.68 eV (2.7% of the mean size) in ωB97M-V, 1.68 (2.7%) in ωB97M(2) and 0.32 (2.1%) in CCSD(T) (on the 1 that gave a value). No scored case had Rh or Ir.", "enthalpy_at_25_°C_eV": {"CCSD(T)": -1.29, "ωB97M-V": -1.84, "ωB97M(2)": -0.92}}}, "doses": [{"dose": "Mo(PhEt)2", "sum": "Mo(PhEt)2(g) → Mo(s) + 2 cyclo[C(CHCH2)CHCHCHCHCH](g) + 4 H*", "steps": [{"step": "Mo(PhEt)2(g) → Mo(PhEt)2*", "rev-vdW-DF2": [-2.2, 0.0, 3.7, 3.6, 3.6], "r²SCAN+rVV10": [-2.51, 0.0, 3.7, 3.6, 3.6], "optB88-vdW": [-2.11, 0.0, 3.7, 3.6, 3.6], "RPBE": [0.21, 0.21, -3.6, -3.2, -2.9]}, {"step": "Mo(PhEt)2* → Mo(cyclo[C(CHCH3)CHCHCHCHCH])(PhEt)* + H*", "rev-vdW-DF2": [-3.53, 0.38, 10.5, 11.1, 11.5], "r²SCAN+rVV10": [-3.86, 0.4, 10.4, 10.9, 11.4], "optB88-vdW": [-3.21, 0.44, 9.9, 10.5, 11.0], "RPBE": [-2.18, 0.46, 9.7, 10.4, 10.9], "bonds_at_the_saddle": "C–H 1.47 Å", "log10_prefactor": 14.4}, {"step": "Mo(cyclo[C(CHCH3)CHCHCHCHCH])(PhEt)* → Mo(PhEt)* + cyclo[C(CHCH3)CHCHCHCHCH]*", "rev-vdW-DF2": [-0.51, 0.75, 4.5, 6.1, 7.2], "r²SCAN+rVV10": [-0.55, 0.85, 3.5, 5.2, 6.5], "optB88-vdW": [-0.59, 0.53, 6.9, 8.1, 8.9], "RPBE": [-0.69, 0.08, 11.6, 12.0, 12.2], "bonds_at_the_saddle": "Mo–C 2.95 Å", "log10_prefactor": 12.7}, {"step": "Mo(PhEt)* → Mo(cyclo[C(CHCH3)CHCHCHCHCH])* + H*", "rev-vdW-DF2": [-0.53, 0.46, 9.0, 9.6, 10.1], "r²SCAN+rVV10": [-0.67, 0.41, 9.6, 10.1, 10.5], "optB88-vdW": [-0.4, 0.55, 8.1, 8.9, 9.4], "RPBE": [-0.12, 0.72, 6.2, 7.3, 8.1], "bonds_at_the_saddle": "C–H 1.44 Å", "log10_prefactor": 13.7}, {"step": "Mo(cyclo[C(CHCH3)CHCHCHCHCH])* → Mo* + cyclo[C(CHCH3)CHCHCHCHCH]*", "rev-vdW-DF2": [-0.16, 0.58, 7.0, 8.1, 8.9], "r²SCAN+rVV10": [-0.16, 0.63, 6.5, 7.7, 8.5], "optB88-vdW": [-0.22, 0.49, 8.0, 8.9, 9.6], "RPBE": [-0.3, 0.49, 8.0, 8.9, 9.6], "bonds_at_the_saddle": "Mo–C 2.98 Å", "log10_prefactor": 13.2}, {"step": "cyclo[C(CHCH3)CHCHCHCHCH]* → cyclo[C(CHCH2)CHCHCHCHCH]* + H*", "times": "2", "rev-vdW-DF2": [-0.69, 0.33, 10.6, 11.0, 11.3], "r²SCAN+rVV10": [-0.75, 0.36, 10.3, 10.8, 11.1], "optB88-vdW": [-0.66, 0.39, 9.9, 10.5, 10.8], "RPBE": [-0.6, 0.41, 9.8, 10.3, 10.7], "bonds_at_the_saddle": "C–H 1.52 Å", "log10_prefactor": 13.9}, {"step": "cyclo[C(CHCH2)CHCHCHCHCH]* → cyclo[C(CHCH2)CHCHCHCHCH](g)", "times": "2", "rev-vdW-DF2": [4.04, 4.04, -23.9, -16.2, -10.9], "r²SCAN+rVV10": [4.48, 4.48, -28.6, -20.2, -14.3], "optB88-vdW": [3.74, 3.74, -20.8, -13.7, -8.7], "RPBE": [1.88, 1.88, -0.9, 2.7, 5.2], "log10_prefactor": 19.3}, {"step": "Mo* → Mo(s)", "reaction_energy_eV": {"rev-vdW-DF2": -1.12, "r²SCAN+rVV10": -1.18, "optB88-vdW": -1.03, "RPBE": -0.99}}]}, {"dose": "chd", "sum": "2 chd(g) + 4 H* → 2 cyclo[CH2CH2CH2CH2CHCH](g)", "steps": [{"step": "chd(g) → chd*", "times": "2", "rev-vdW-DF2": [-2.67, 0.0, 5.0, 4.9, 4.9], "r²SCAN+rVV10": [-3.04, 0.0, 5.0, 4.9, 4.9], "optB88-vdW": [-2.45, 0.0, 5.0, 4.9, 4.9], "RPBE": [-1.0, 0.0, 5.0, 4.9, 4.9]}, {"step": "chd* + H* → cyclo[CH2CH2CH2CHCHCH]*", "times": "2", "rev-vdW-DF2": [0.47, 0.78, 4.4, 5.9, 7.0], "r²SCAN+rVV10": [0.57, 0.9, 3.1, 4.9, 6.1], "optB88-vdW": [0.38, 0.76, 4.6, 6.1, 7.1], "RPBE": [0.27, 0.71, 5.1, 6.5, 7.5], "bonds_at_the_saddle": "C–H 1.50 Å", "log10_prefactor": 12.8}, {"step": "cyclo[CH2CH2CH2CHCHCH]* + H* → cyclo[CH2CH2CH2CH2CHCH]*", "times": "2", "rev-vdW-DF2": [0.54, 0.75, 4.8, 6.3, 7.3], "r²SCAN+rVV10": [0.61, 0.85, 3.8, 5.4, 6.6], "optB88-vdW": [0.49, 0.73, 5.0, 6.4, 7.5], "RPBE": [0.31, 0.63, 6.1, 7.4, 8.2], "bonds_at_the_saddle": "C–H 1.55 Å", "log10_prefactor": 12.9}, {"step": "cyclo[CH2CH2CH2CH2CHCH]* → cyclo[CH2CH2CH2CH2CHCH](g)", "times": "2", "rev-vdW-DF2": [1.74, 1.74, -1.2, 2.1, 4.3], "r²SCAN+rVV10": [2.01, 2.01, -4.1, -0.3, 2.4], "optB88-vdW": [1.63, 1.63, 0.0, 3.1, 5.2], "RPBE": [0.34, 0.34, 13.0, 13.1, 13.1], "log10_prefactor": 17.4}]}]}, "competing_reactions": {"fastest_steps_of_each_reactant_and_ligand": {"Mo(PhEt)2*": [{"step": "Mo(PhEt)2* → Mo(cyclo[C(CHCH3)CHCHCHCHCH])(PhEt)* + H*", "values": "as above"}, {"step": "Mo(PhEt)2* → Mo(PhEt)* + PhEt*", "note": "Its top isn't a converged saddle, but is held where a learned potential's was.", "rev-vdW-DF2": [-3.34, 1.6, 3.4, 4.7], "r²SCAN+rVV10": [-3.56, 1.04, 2.1, 3.8, 5.1], "optB88-vdW": [-3.21, 1.09, 1.4, 3.3, 4.6], "RPBE": [-2.56, 1.12, 1.1, 3.1, 4.4], "log10_prefactor": 12.9}, {"step": "Mo(PhEt)2* → Mo(PhEt)2(g)", "rev-vdW-DF2": [2.2, 2.2, -5.5, -1.3, 1.5], "r²SCAN+rVV10": [2.51, 2.51, -8.9, -4.1, -0.8], "optB88-vdW": [2.11, 2.11, -4.5, -0.5, 2.2], "RPBE": [-0.21, 0.0, 13.0, 13.1, 13.1], "log10_prefactor": 18.0}], "chd*": [{"step": "chd* → cyclo[CH2CHCHCHCHCH]* + H*", "rev-vdW-DF2": [-0.6, 0.24, 11.7, 12.0, 12.2], "r²SCAN+rVV10": [-0.64, 0.27, 11.3, 11.7, 11.9], "optB88-vdW": [-0.58, 0.27, 11.3, 11.7, 11.9], "RPBE": [-0.53, 0.29, 11.2, 11.5, 11.8], "bonds_at_the_saddle": "C–H 1.52 Å", "log10_prefactor": 14.1}, {"step": "chd* → chd(g)", "rev-vdW-DF2": [2.67, 2.67, -10.8, -5.8, -2.3], "r²SCAN+rVV10": [3.04, 3.04, -14.8, -9.1, -5.1], "optB88-vdW": [2.45, 2.45, -8.4, -3.8, -0.6], "RPBE": [1.0, 1.0, 7.0, 8.9, 10.2], "log10_prefactor": 17.7}], "PhEt*": [{"step": "PhEt* → cyclo[C(CHCH3)CHCHCHCHCH]* + H*", "rev-vdW-DF2": [-0.7, 0.19, 11.7, 11.8, 12.0], "r²SCAN+rVV10": [-0.85, 0.17, 11.9, 12.0, 12.1], "optB88-vdW": [-0.59, 0.24, 11.2, 11.4, 11.6], "RPBE": [-0.3, 0.37, 9.7, 10.3, 10.6], "bonds_at_the_saddle": "C–H 1.47 Å", "log10_prefactor": 13.5}, {"step": "PhEt* → PhEt(g)", "rev-vdW-DF2": [2.65, 2.65, -10.4, -5.4, -2.0], "r²SCAN+rVV10": [2.95, 2.95, -13.6, -8.0, -4.2], "optB88-vdW": [2.48, 2.48, -8.6, -3.9, -0.7], "RPBE": [0.8, 0.8, 9.3, 10.8, 11.9], "log10_prefactor": 17.9}]}, "the_precursor_alone": {"about": "One dose and purge of the precursor on the clean face at 400 °C, in rev-vdW-DF2's simulation.", "gases_given_off_less_taken_up_per_nm2": {"H2(g)": 9.1, "Mo(PhEt)2(g)": -0.94, "cyclo[C(CCH)CHCHCHCHCH](g)": 0.095}, "left_on_each_nm2": {"C2*": 6.7, "C*": 0.86}, "one_of_its_routes": "Mo(PhEt)2(g) → Mo(s) + 10 H2(g) + 8 C2*", "steps": [{"step": "Mo(PhEt)2(g) → Mo(PhEt)2*", "values": "as above"}, {"step": "Mo(PhEt)2* → Mo(cyclo[C(CHCH3)CHCHCHCHCH])(PhEt)* + H*", "values": "as above"}, {"step": "Mo(cyclo[C(CHCH3)CHCHCHCHCH])(PhEt)* → Mo(PhEt)* + cyclo[C(CHCH3)CHCHCHCHCH]*", "values": "as above"}, {"step": "Mo(PhEt)* → Mo(cyclo[C(CHCH3)CHCHCHCHCH])* + H*", "values": "as above"}, {"step": "Mo(cyclo[C(CHCH3)CHCHCHCHCH])* → Mo* + cyclo[C(CHCH3)CHCHCHCHCH]*", "values": "as above"}, {"step": "cyclo[C(CHCH3)CHCHCHCHCH]* → cyclo[C(CHCH2)CHCHCHCHCH]* + H*", "times": "2", "values": "as above"}, {"step": "cyclo[C(CHCH2)CHCHCHCHCH]* → cyclo[C(CHCH)CHCHCHCHCH]* + H*", "times": "2", "rev-vdW-DF2": [-0.29, 0.62, 7.9, 8.8, 9.5], "r²SCAN+rVV10": [-0.33, 0.67, 7.3, 8.4, 9.1], "optB88-vdW": [-0.23, 0.65, 7.5, 8.5, 9.3], "RPBE": [-0.22, 0.66, 7.4, 8.5, 9.2], "bonds_at_the_saddle": "C–H 1.67 Å", "log10_prefactor": 14.3}, {"step": "cyclo[C(CHCH)CHCHCHCHCH]* → cyclo[C(CCH)CHCHCHCHCH]* + H*", "times": "2", "rev-vdW-DF2": [-0.64, 0.48, 9.3, 10.0, 10.5], "r²SCAN+rVV10": [-0.74, 0.46, 9.4, 10.1, 10.6], "optB88-vdW": [-0.57, 0.56, 8.5, 9.3, 9.9], "RPBE": [-0.62, 0.51, 8.9, 9.7, 10.2], "bonds_at_the_saddle": "C–H 1.48 Å", "log10_prefactor": 14.2}, {"step": "cyclo[C(CCH)CHCHCHCHCH]* → cyclo[C(CCH)CCHCHCHCH]* + H*", "times": "2", "rev-vdW-DF2": [0.17, 1.01, 3.8, 5.4, 6.6], "r²SCAN+rVV10": [0.15, 1.07, 3.1, 4.9, 6.1], "optB88-vdW": [0.18, 1.07, 3.1, 4.9, 6.1], "RPBE": [0.2, 1.06, 3.2, 4.9, 6.2], "bonds_at_the_saddle": "C–H 1.57 Å", "log10_prefactor": 14.3}, {"step": "cyclo[C(CCH)CCHCHCHCH]* → cyclo[C(C)CCHCHCHCH]* + CH*", "times": "2", "rev-vdW-DF2": [-0.04, 1.12, 1.8, 3.8, 5.2], "r²SCAN+rVV10": [-0.11, 1.16, 1.3, 3.4, 4.8], "optB88-vdW": [-0.08, 1.12, 1.8, 3.8, 5.2], "RPBE": [-0.06, 1.15, 1.5, 3.5, 5.0], "bonds_at_the_saddle": "C–C 2.04 Å", "log10_prefactor": 13.6}, {"step": "cyclo[C(C)CCHCHCHCH]* → CCHCHCHCHCC*", "times": "2", "rev-vdW-DF2": [-0.69, 0.92, 3.9, 5.6, 6.7], "r²SCAN+rVV10": [-0.86, 0.89, 4.2, 5.8, 6.9], "optB88-vdW": [-0.68, 0.97, 3.3, 5.1, 6.3], "RPBE": [-0.73, 0.92, 3.9, 5.5, 6.7], "bonds_at_the_saddle": "C–C 1.89 Å", "log10_prefactor": 13.6}, {"step": "CCHCHCHCHCC* → CCHCHCCHCC* + H*", "times": "2", "rev-vdW-DF2": [-0.28, 0.6, 8.3, 9.2, 9.9], "r²SCAN+rVV10": [-0.36, 0.61, 8.2, 9.1, 9.8], "optB88-vdW": [-0.27, 0.66, 7.6, 8.6, 9.4], "RPBE": [-0.26, 0.65, 7.7, 8.8, 9.5], "bonds_at_the_saddle": "C–H 1.61 Å", "log10_prefactor": 14.4}, {"step": "CCHCHCCHCC* → CHCCHCC* + CHC*", "times": "2", "rev-vdW-DF2": [-0.62, 0.95, 4.0, 5.6, 6.7], "r²SCAN+rVV10": [-0.67, 0.96, 3.9, 5.5, 6.6], "optB88-vdW": [-0.53, 1.09, 2.5, 4.4, 5.7], "RPBE": [-0.6, 1.09, 2.5, 4.3, 5.6], "bonds_at_the_saddle": "C–C 1.80 Å", "log10_prefactor": 13.9}, {"step": "CHCCHCC* → CHCCH* + C2*", "times": "2", "rev-vdW-DF2": [-0.47, 0.92, 3.7, 5.3, 6.5], "r²SCAN+rVV10": [-0.61, 0.87, 4.2, 5.7, 6.8], "optB88-vdW": [-0.46, 0.97, 3.2, 4.9, 6.1], "RPBE": [-0.43, 1.02, 2.7, 4.5, 5.7], "bonds_at_the_saddle": "C–C 2.06 Å", "log10_prefactor": 13.4}, {"step": "CHCCH* → CHC* + CH*", "times": "2", "rev-vdW-DF2": [-0.78, 0.51, 7.9, 8.9, 9.5], "r²SCAN+rVV10": [-0.92, 0.51, 8.0, 8.9, 9.6], "optB88-vdW": [-0.83, 0.51, 8.0, 9.0, 9.6], "RPBE": [-0.83, 0.5, 8.1, 9.0, 9.6], "bonds_at_the_saddle": "C–C 1.96 Å", "log10_prefactor": 13.4}, {"step": "CHC* → C2* + H*", "times": "4", "rev-vdW-DF2": [-0.15, 1.0, 3.8, 5.5, 6.6], "r²SCAN+rVV10": [-0.21, 1.02, 3.6, 5.3, 6.5], "optB88-vdW": [-0.14, 1.05, 3.3, 5.1, 6.3], "RPBE": [-0.1, 1.05, 3.3, 5.0, 6.3], "bonds_at_the_saddle": "C–H 1.39 Å", "log10_prefactor": 14.3}, {"step": "CH* → C* + H*", "times": "4", "rev-vdW-DF2": [-0.01, 1.11, 2.3, 4.2, 5.5], "r²SCAN+rVV10": [-0.03, 1.18, 1.5, 3.5, 4.9], "optB88-vdW": [0.04, 1.17, 1.6, 3.6, 5.0], "RPBE": [0.16, 1.24, 0.9, 3.0, 4.5], "bonds_at_the_saddle": "C–H 1.53 Å", "log10_prefactor": 13.9}, {"step": "2 C* → C2*", "times": "2", "rev-vdW-DF2": [-0.13, 1.65, -4.3, -1.3, 0.9], "r²SCAN+rVV10": [-0.1, 1.72, -5.0, -1.9, 0.4], "optB88-vdW": [-0.21, 1.57, -3.5, -0.6, 1.4], "RPBE": [-0.35, 1.39, -1.5, 1.1, 2.8], "bonds_at_the_saddle": "C–C 2.06 Å", "log10_prefactor": 13.2}, {"step": "2 H* → H2*, with no saddle by assumption", "times": "10", "note": "Many starts of H2* fell apart as they relaxed on the learned potential PET-MAD, so the simulation lets it split and rejoin with no saddle, beside any path that has one. DFT didn't test that.", "reaction_energy_eV": {"rev-vdW-DF2": 1.01, "r²SCAN+rVV10": 1.13, "optB88-vdW": 0.99, "RPBE": 0.95}}, {"step": "H2* → H2(g)", "times": "10", "rev-vdW-DF2": [0.4, 0.4, 10.5, 11.1, 11.6], "r²SCAN+rVV10": [0.49, 0.49, 9.5, 10.3, 10.9], "optB88-vdW": [0.35, 0.35, 11.0, 11.6, 11.9], "RPBE": [0.21, 0.21, 12.6, 12.8, 13.0], "log10_prefactor": 14.7}, {"step": "Mo* → Mo(s)", "values": "as above"}]}, "by_thermodynamics": {"about": "Each reactant's most favourable overall reaction by itself or with the film, whatever its rate, among the calculated solids and this network's gases, by rev-vdW-DF2's free energy at 300 °C.", "Mo(PhEt)2": {"reaction": "31 Mo(s) + Mo(PhEt)2(g) → 16 Mo2C(s) + 10 H2(g)", "electronic energy, and free energy at 200, 300 and 400 °C with each gas at 1 bar, in eV": {"rev-vdW-DF2": [-8.81, -16.41, -17.45, -18.54], "r²SCAN+rVV10": [-7.02, -14.62, -15.66, -16.75], "optB88-vdW": [-8.04, -15.63, -16.67, -17.76], "RPBE": [-4.61, -12.21, -13.25, -14.34]}, "agreement": "The functionals agree on the sign at 300 °C, where they differ by up to 4.20 eV, or 27% of its mean size."}, "chd": {"reaction": "12 Mo(s) + chd(g) → 6 Mo2C(s) + 4 H2(g)", "electronic energy, and free energy at 200, 300 and 400 °C with each gas at 1 bar, in eV": {"rev-vdW-DF2": [-3.73, -6.25, -6.57, -6.91], "r²SCAN+rVV10": [-3.1, -5.63, -5.95, -6.29], "optB88-vdW": [-3.42, -5.94, -6.26, -6.61], "RPBE": [-1.94, -4.47, -4.79, -5.13]}, "agreement": "The functionals agree on the sign at 300 °C, where they differ by up to 1.78 eV, or 30% of its mean size."}}, "decomposition_in_the_gas": {"method": "Single points in Gaussian bases in our DFT code, on PBE0-D3(BJ) structures, for the single steps that a search with the learned potential OrbMol-v2 found likeliest. Saddles have transition-state theory's rates, and bonds that break without one a ceiling, from rejoining at every collision. The rates are for 10 Pa of the vapour in 100 Pa of N2, and are forward ones alone, so less is lost where the products rejoin. Surfaces, chains and routes of several steps aren't counted, and can be far faster. Against 5 measured rates of silanes' and aluminium alkyls' eliminations at high pressure, the rates were off by a mean factor of 18.1 in ωB97M-V, 19.8 in PBE0-D3(BJ) and 86.0 in r²SCAN-D4. As free-energy barriers, in ωB97M-V, 8 differences between them of over 0.2 eV (0.68 on average) were 29% off, and 100% had the right sign. So ωB97M-V missed our pass mark (tenfold, with differences under 50% off and 85% right in sign). No transition metal's rate was checked, nor the slowing at low pressure. These rates aren't in the simulation.", "Mo(PhEt)2": {"fastest_at_400_°C": "Mo(PhEt)2 → Mo(cyclo[C(CH2)CHCHCHCHCH])(PhEt) + CH3", "log10 of a ceiling on the calculated channels' forward rate per second at 200, 300 and 400 °C": {"ωB97M-V": [-14.9, -8.8, -4.5], "PBE0-D3(BJ)": [-14.3, -8.4, -4.2], "r²SCAN-D4": [-11.4, -6.0, -2.1], "ωB97M(2)": [-17.5, -11.0, -6.4]}}, "chd": {"fastest_at_400_°C": "chd → cyclo[CH2CHCHCHCHCH] + H", "doubts": ["A molecule with a ring or a multiple bond often falls apart fastest by a shift of hydrogen, a retro-ene step or its ring's opening, which the total lacks."], "log10 of a ceiling on the calculated channels' forward rate per second at 200, 300 and 400 °C": {"ωB97M-V": [-17.9, -11.9, -7.6], "PBE0-D3(BJ)": [-15.8, -10.2, -6.2], "r²SCAN-D4": [-14.8, -9.3, -5.4], "ωB97M(2)": [-18.4, -12.3, -7.9], "CCSD(T)": [-18.5, -12.3, -8.0]}}}}, "simulated_growth": {"about": "Simulated every 25 °C. Growth is the metal's atoms a nm² in the last cycle, and counts from 0.15. It's unlimited, as in chemical vapour deposition, if it's over 30 or if a dose of the precursor by itself still deposits over a quarter as much after 200 to 1,900 s of it, on the shared steps, which lack any traps or routes that this cycle's add. That deposit may then still be changing, by tenfold or more. What one reactant deposits otherwise is named at about that share, and etching is a net loss of the metal. Such rates assume an endless supply of gas. Self-limited growth needn't be saturated, since the cycle may clear the residues that stop a reactant by itself. A window is where growth is self-limited, the metal's share of the deposit is within 9 at.% of the film's, the precursor doesn't go on depositing with its residues, and no foreign solid is named. One is named only if it's favoured at the end of every dose (in unlimited growth, of the precursor's), among the elements and the incomplete set of compounds, nearly all binary, that were calculated. The face also has to hold over one atom a nm² of each of its foreign elements, even if only in whole ligands, so a solid may be favoured within a window too. Of several, the one that gains most for each of its atoms is named, though another may be more stable. All four functionals put every checked deposition from a halide, a carbonyl or RuO4 too far uphill, by about half of its enthalpy's mean size, so a lack of growth, or etching, may be false even where they agree.", "doubt": "The precursor's carbon has no sink in the model's main runs, so any that stays shuts the face, and limits the growth by assumption. A lack of deposition by the precursor alone, or a window's upper end, is therefore no sign that it's stable. In the other limit, if its carbon can also become graphite with no barrier, which may be too easy, the precursor alone first goes on depositing at 200 °C in rev-vdW-DF2. Only bare C atoms and chains become graphite, so any other fragments can jam the face, and delay that by over 100 K.", "rev-vdW-DF2": {"outcomes": {"50 to 175 °C": "no growth of Mo, with solid MoC favoured", "200 to 625 °C": "no growth of Mo, with solid C favoured", "650 °C": "no growth of Mo, with solid C favoured; the precursor by itself deposits more if its residues can form MoC"}, "°C": [100, 150, 200, 250, 300, 350, 400], "Mo in a cycle": [0, 0, 0, 0, 0, 0, 0], "Mo from the precursor alone, with no sink for its carbon": [0, 0, 0, 0, 0, 0, 0], "Mo from the precursor alone, if its residues can form solids, and its carbon graphite, with no barrier": [0, 0, 0.9, 5.1, 77, 740, 2900], "C left in broken ligands by its first dose": [19, 19, 19, 18, 14, 14, 14], "at_400_°C_where_the_cycles_give_no_growth": {"left_on_each_nm2": {"C2*": 6.7, "C*": 0.86}}}, "r²SCAN+rVV10": {"outcomes": {"50 to 250 °C": "no growth of Mo, with solid MoC favoured", "275 to 650 °C": "no growth of Mo, with solid C favoured"}, "°C": [100, 150, 200, 250, 300, 350, 400], "Mo in a cycle": [0, 0, 0, 0, 0, 0, 0], "Mo from the precursor alone, with no sink for its carbon": [0, 0, 0, 0, 0, 0, 0], "Mo from the precursor alone, if its residues can form solids, and its carbon graphite, with no barrier": [0, 0, 0.012, 1.3, 8.1, 100, 700], "where_the_layer_swings_from_cycle_to_cycle_so_that_the_last_ones'_mean_is_given": "250 °C", "C left in broken ligands by its first dose": [20, 20, 20, 20, 18, 14, 14], "at_400_°C_where_the_cycles_give_no_growth": {"left_on_each_nm2": {"C2*": 6.9, "C*": 0.39}}}, "optB88-vdW": {"outcomes": {"50 to 125 °C": "no growth of Mo, with solid MoC favoured", "150 to 600 °C": "no growth of Mo, with solid C favoured", "625 to 650 °C": "no growth of Mo, with solid C favoured; the precursor by itself deposits more if its residues can form MoC"}, "°C": [100, 150, 200, 250, 300, 350, 400], "Mo in a cycle": [0, 0, 0, 0, 0, 0, 0], "Mo from the precursor alone, with no sink for its carbon": [0, 0, 0, 0, 0, 0, 0], "Mo from the precursor alone, if its residues can form solids, and its carbon graphite, with no barrier": [0, 0, 1.1, 6.1, 95, 870, 2900], "where_the_layer_swings_from_cycle_to_cycle_so_that_the_last_ones'_mean_is_given": "250 °C", "C left in broken ligands by its first dose": [19, 19, 19, 16, 14, 14, 14], "at_400_°C_where_the_cycles_give_no_growth": {"left_on_each_nm2": {"C2*": 6.3, "C*": 1.3}}}, "RPBE": {"outcomes": {"50 °C": "no growth of Mo", "75 to 650 °C": "no growth of Mo, with solid Mo2C favoured"}, "°C": [100, 150, 200, 250, 300, 350, 400], "Mo in a cycle": [0, 0, 0, 0, 0, 0, 0], "Mo from the precursor alone, with no sink for its carbon": [0, 0, 0, 0, 0, 0, 0], "Mo from the precursor alone, if its residues can form solids, and its carbon graphite, with no barrier": [0, 0, 0, 0, 0, 0, 0], "C left in broken ligands by its first dose": [0, 0, 0, 0, 0, 0, 0], "at_400_°C_where_the_cycles_give_no_growth": {"left_on_each_nm2": {"C2*": 3.5, "C*": 0.57}}}, "rev-vdW-DF2, if every adsorbate crowds every other": {"50 °C": "no growth of Mo, with solid Mo2C favoured", "75 to 175 °C": "no growth of Mo, with solid MoC favoured", "200 to 400 °C": "no growth of Mo, with solid C favoured", "425 to 500 °C": "no growth of Mo, with solid MoC favoured", "525 to 575 °C": "no growth of Mo, with solid C favoured", "600 to 650 °C": "no growth of Mo, with solid C favoured; the precursor by itself deposits more if its residues can form MoC"}}, "one_simulated_cycle": {"about": "Cycle 100 of rev-vdW-DF2's simulation at 400 °C, on each nm². Only the largest amounts are given.", "doses": [{"dose": "Mo(PhEt)2", "gases_given_off_less_taken_up": {}, "left_after_its_purge": {"C2*": 6.7, "C*": 0.86}}, {"dose": "chd", "gases_given_off_less_taken_up": {"chd(g)": -34, "C6H6(g)": 34, "H2(g)": 34}, "left_after_its_purge": {"C2*": 6.7, "C*": 0.86}}]}, "simulated_window_up_to_400_°C": {"rev-vdW-DF2": "none", "r²SCAN+rVV10": "none", "optB88-vdW": "none", "RPBE": "none", "agreement": "No functional has one.", "rev-vdW-DF2, if every adsorbate crowds every other": "none"}}